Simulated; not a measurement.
{"formula": "Bi2CuO3(SO4)", "space_group": "C2/c", "property": "band gap", "method": {"name": "HSE06, without phonons or spin–orbit coupling, but for the values that name the coupling", "program": "dft", "known_error": "In our tests on nine magnetic oxides of copper, HSE06's gap was always wider than the measured one, by 1.4 eV on average."}, "notes": ["Whether the gap is direct is judged in the zone of the magnetic cell, which is twice as large as the crystal's primitive cell and folds its bands.", "Excitations within a partly filled d shell can absorb light far below this gap.", "That is with the moments along c, and is only an estimate, since a magnet's band edges may be other states in the two methods.", "The remaining notes are on the crystal's structure and ground state.", "r²SCAN binds monovalent Cu in oxides too weakly against divalent Cu and the metal, by about 0.1 eV for each Cu atom in our test against measurement. So it makes Cu₂O unstable against CuO and Cu, though the real one is stable.", "r²SCAN can choose the wrong magnetic order, or give one to a crystal that really has none."], "structure": {"cell": {"a": 20.158, "b": 5.387, "c": 14.249, "beta": 129.02}, "sites": [["Bi", "8f", 0.0857, 0.0423, 0.2384], ["Bi", "8f", 0.2284, 0.0008, 0.0696], ["Cu", "8f", 0.084, 0.459, 0.854], ["S", "8f", 0.1367, 0.4487, 0.6066], ["O", "4e", 0, 0.2859, 0.25], ["O", "4e", 0, 0.8, 0.25], ["O", "8f", 0.0956, 0.2101, 0.5457], ["O", "8f", 0.0994, 0.3448, 0.0186], ["O", "8f", 0.125, 0.4988, 0.6985], ["O", "8f", 0.1672, 0.2773, 0.408], ["O", "8f", 0.1705, 0.2102, 0.8976], ["O", "8f", 0.2301, 0.43, 0.6693]], "relaxed_in": "r²SCAN", "starting_structure": "a calculated one from the Open Quantum Materials Database"}, "values": {"band_gap_eV": 3.92, "gap_type": "direct", "least_direct_gap_eV": 3.92, "band_gap_with_spin_orbit_eV": 3.84, "sizes_of_the_largest_moments_within_atomic_spheres_μB": {"Cu": 0.74, "O": 0.11}}, "ground_state": {"method": "r²SCAN", "program": "dft", "energy_above_hull_meV_per_atom": 2, "band_gap_eV": 1.69, "band_gap_with_spin_orbit_eV": 1.62, "magnetic_order": "antiferromagnetic"}, "notes_on_the_results": {"notes": ["The gap with spin–orbit coupling is HSE06's, less the 0.08 eV that the coupling takes from the gap in r²SCAN on this structure."]}, "run_times": {"this_property": ["HSE06 single point with band energies (88 atoms, 6 k-points, bands at 2 k-points, spin-polarised): 3.0 min on 32 vCPUs (AMD EPYC)."]}}